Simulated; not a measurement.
{"formula": "Mo", "space_group": "Im-3m", "property": "sound speeds, the Debye temperature, and rough estimates of the thermal conductivity", "method": {"name": "Christoffel's equation for sound, starting from the crystal as relaxed in BEEF-vdW", "program": "VASP 6.6.1", "run_in": "BEEF-vdW", "by_quantity": ["Debye temperature, longitudinal speed of sound, transverse speed of sound: BEEF-vdW, from the elastic constants"], "in_general": "The elastic constants, from strained cells in the ground state's own method, give the speeds and the Debye temperature. Cahill's model gives the conductivity of a glass, and Slack's formula a rough one for the crystal, with no scattering calculated and the anharmonicity guessed from Poisson's ratio. In our test on 51 measured crystals, with r²SCAN's elastic constants, Slack's was typically off by a factor of 2.6, either way. The ground state's own program gives the stresses. Our own scripts fit the elastic constants to them, and apply the published formulas."}, "values": {"longitudinal_sound_speed_of_a_polycrystal_in_km/s": 6.44, "shear_sound_speed_of_a_polycrystal_in_km/s": 3.45, "Debye_mean_of_the_sound_speeds_in_km/s": 3.84, "highest_sound_speed_in_any_direction_in_km/s": 6.74, "lowest_sound_speed_in_any_direction_in_km/s": 3.2, "acoustic_impedance_of_a_polycrystal_in_MRayl": 64.6, "Debye_temperature_from_the_elastic_constants_in_K": 455, "least_lattice_thermal_conductivity_at_300_K_by_Cahill's_model_in_W/(m_K)": 1.01, "lattice_thermal_conductivity_at_300_K_by_Slack's_formula_in_W/(m_K)": null}, "structure": {"cell": {"a": 3.166}, "sites": [["Mo", "2a", 0, 0, 0]], "relaxed_in": "BEEF-vdW", "starting_structure": "a measured one from the Crystallography Open Database"}, "notes_on_the_results": {"notes": ["Sound, from the elastic constants by VASP's BEEF-vdW: in a polycrystal 6.44 km/s lengthwise and 3.45 in shear, from a bulk modulus of 257 GPa, a shear modulus of 119 GPa and a density of 10.04 g/cm³. Its acoustic impedance is 64.6 MRayl.", "The three waves' speeds in km/s are 6.74, 3.20 and 3.20 along a. Over all directions they range from 3.20 to 6.74.", "Debye temperature: 455 K, from a mean speed of 3.84 km/s, which is over the single crystal's directions and weights the slowest waves most.", "Cahill's model gives 1.01 W/(m K) at 300 K for the conductivity that its lattice would have as a glass, which is roughly the least that it could have.", "In BEEF-vdW it is a metal, whose electrons carry and scatter heat, so Slack's estimate is left out."]}, "run_times": {"this_calculation": ["The learned potential PET-OMat, finite-difference Hessian to precondition DFT's relaxation, 2 runs (1 atom): 1 s each on 4 vCPUs (Intel Xeon).", "VASP, BEEF-vdW relaxation in a fixed cell for the elastic constants, 2 runs (1 atom, 30×30×30 k-mesh, 1 step): 82 to 98 s each on 16 vCPUs.", "Together these used 48 vCPU-minutes."]}}